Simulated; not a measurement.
{"formula": "NaHfVSe4", "space_group": "Cm", "property": "effective masses", "method": {"name": "r²SCAN+rVV10 without spin–orbit coupling or phonons, as the bare bands' conductivity masses, averaged over each edge's carriers at 300 K", "program": "The DFT code and BoltzTraP2 26.3.1", "known_error": "We have no test on magnets, whose masses depend strongly on the functional."}, "notes": ["A carrier's mass is the harmonic mean over directions.", "The distance to the next band is the least at one k-point, among the states within 0.1 eV of the edge.", "The moments are held in their order, which a real crystal may have lost at 300 K. Another order, even of nearly the same energy, can halve or double a heavy mass.", "The remaining notes are on the crystal's structure and ground state.", "The ground state's two gaps alone don't show whether spin–orbit coupling has inverted the bands.", "r²SCAN+rVV10 can choose the wrong magnetic order, or give one to a crystal that really has none."], "caution": "Some of these results are doubtful; see the notes after them.", "values": {"electron_mass_mₑ": 1.1, "electron_masses_by_direction_mₑ": {"along c": 0.63, "along b": 0.95, "normal to the bc plane": 47}, "electron_density_of_states_mass_mₑ": 1.8, "effective_density_of_conduction_states_at_300_K_per_cm3": 6.3e+19, "distance_to_the_next_conduction_band_of_its_spin_eV": 0.6, "hole_mass_mₑ": 0.44, "hole_masses_by_direction_mₑ": {"along c": 0.2, "along b": 0.59, "normal to the bc plane": 16}, "hole_density_of_states_mass_mₑ": 1.7, "effective_density_of_valence_states_at_300_K_per_cm3": 5.6e+19, "distance_to_the_next_valence_band_of_its_spin_eV": 0.02}, "structure": {"cell": {"a": 14.484, "b": 3.716, "c": 6.393, "beta": 97.04}, "sites": [["Na", "2a", 0, 0, 0], ["Hf", "2a", 0.2511, 0, 0.4094], ["V", "2a", 0.749, 0, 0.8924], ["Se", "2a", 0.1438, 0, 0.712], ["Se", "2a", 0.3518, 0, 0.0846], ["Se", "2a", 0.6444, 0, 0.1997], ["Se", "2a", 0.8599, 0, 0.599]], "relaxed_in": "r²SCAN+rVV10", "starting_structure": "a calculated one, made by putting other elements into a structure from the Materials Project or the Crystallography Open Database and relaxing it with the learned potential PET-OMat"}, "ground_state": {"method": "r²SCAN+rVV10", "program": "dft", "energy_above_hull_meV_per_atom": 35, "magnetic_order": "antiferromagnetic"}, "notes_on_the_results": {"notes": ["Spin–orbit coupling, which is left out, takes much of r²SCAN+rVV10's gap, so the real masses may be far from these, and even several times lighter.", "The gap of these bands, 0.25 eV, is well under HSE06's, 1.04, but HSE06 can overstate the gaps of such compounds, so either may be the nearer.", "The real crystal may be a metal, without these band edges.", "The magnetic cell is twice as large as the crystal's primitive cell. That folds the bands, so the next band can be the same one, brought from another wavevector.", "The remaining notes are on the crystal's structure and ground state.", "Calculated moments can open a gap as narrow as this crystal's in one that is really a metal, as r²SCAN's do in TaSe₂, though a real gap may also be wider."]}, "run_times": {"this_property": ["r²SCAN+rVV10 single point with band energies, 7 runs (14 atoms, 120 k-points, spin-polarised): from 21 s (bands at 1 k-point) to 4.7 min (bands at 320 k-points) on 16 vCPUs, summing to 13 min.", "BoltzTraP2, band interpolation and Boltzmann transport (14 atoms, 10 bands, 727 irreducible k-points): 29 s on 4 vCPUs (Intel Xeon).", "Together these used 3.4 vCPU-hours."]}}